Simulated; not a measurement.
{"formula": "YScAu", "space_group": "P-62m", "property": "relaxed structure and formation energy", "method": {"name": "r²SCAN", "program": "our DFT code", "known_error": "On alloys and other crystals with few anions or none in our tests, it missed measured formation enthalpies by 0.05 eV per atom and volumes by 1.5% on average. Its competing phases and elements may have used any of our builds. Put on one zero, their energies agreed within 0.13 meV per atom in nine of ten, but about one magnetic run in fifty ended in another state."}, "notes": ["A learned potential took the relaxation's first steps, and DFT finished it. No distortion of lower symmetry was looked for, except any that an order of spins or orbitals brings, so the crystal may be unstable against one.", "The values with spin–orbit coupling rest on a further run, with no atom moved. All the others leave it out. In our tests on six compounds, our DFT code and VASP differed by 0.01 eV per atom on average in the coupling's effect on the formation energy.", "The hull is built from a list of measured and predicted phases of these elements, in the same method. Most of those were relaxed by a learned potential and then loosely by DFT, which in a few left the potential's cell as it was.", "In our tests the cohesive energies of 22 transition metals missed by 0.4 eV per atom on average, and a compound carries its elements' errors in proportion.", "The states at the Fermi level are averaged over about 0.1 eV.", "A label such as Au1 counts that element's sites, in the structure's order.", "The formation energy is relative to hcp Y (ferromagnetic in r²SCAN, unlike the real metal; the moments lower that metal by about 40 meV per Y atom), hcp Sc (ferromagnetic in r²SCAN, unlike the real metal; the moments lower that metal by about 40 meV per Sc atom) and fcc Au."], "values": {"formation_energy_eV_per_atom": -0.712, "energy_above_hull_meV_per_atom": 23, "cohesive_energy_eV_per_atom": 4.57, "band_gap_eV": 0.0, "states_at_fermi_level_per_eV_per_atom": 0.54, "unenhanced_sommerfeld_coefficient_mJ_per_K2_per_mol_of_atoms": 1.28, "density_g_per_cm3": 7.67, "volume_Å3_per_atom": 23.87, "magnetic_order": "none", "formation_energy_with_spin_orbit_eV_per_atom": -0.75, "band_gap_with_spin_orbit_eV": 0.0, "states_at_fermi_level_with_spin_orbit_per_eV_per_atom": 0.57, "dimensions_of_bonding": 3, "is_polar": false, "nearest_neighbours_Å": {"Sc–Au": 2.72, "Y–Au": 2.94}, "neighbours": {"Y": "5 Au (1 at 2.94 and 4 at 3.24 Å), 6 Sc (2 at 3.39 and 4 at 3.52 Å) and 4 Y at 3.77 Å", "Sc": "4 Au (2 at 2.72 and 2 at 3.03 Å), 2 Sc at 3.21 Å and 6 Y (2 at 3.39 and 4 at 3.52 Å) [distorted cuboctahedron]", "Au1": "3 Y at 2.94 Å and 6 Sc at 3.03 Å", "Au2": "3 Sc at 2.72 Å and 6 Y at 3.24 Å"}, "lowest_mixture_of_other_formulas": [{"formula": "Sc2Au", "space_group": "Pnma", "share_of_atoms": 0.5, "formation_energy_eV_per_atom": -0.715, "structure_is_from": "the Materials Project"}, {"formula": "Y2Au", "space_group": "Pnma", "share_of_atoms": 0.5, "formation_energy_eV_per_atom": -0.709, "structure_is_from": "the Materials Project"}], "energy_above_that_mixture_meV_per_atom": 1}, "structure": {"cell": {"a": 7.199, "c": 4.786}, "sites": [["Y", "3f", 0.4089, 0, 0], ["Sc", "3g", 0.7428, 0, 0.5], ["Au", "1a", 0, 0, 0], ["Au", "2d", "1/3", "2/3", 0.5]], "relaxed_in": "r²SCAN", "before_relaxation": {"source": "a calculated one from the Alexandria database", "space_group": "P-62m", "cell": {"a": 7.235, "c": 4.79}, "sites": [["Y", "3f", 0.4103, 0, 0], ["Sc", "3g", 0.7449, 0, 0.5], ["Au", "1a", 0, 0, 0], ["Au", "2d", "1/3", "2/3", 0.5]]}}, "notes_on_the_results": {"notes": ["The crystal lies 23 meV per atom above another structure of this formula, one built by analogy with a form of CeAuZn, in space group Pnma. That structure has a formation energy of −0.734 eV per atom and 23.8 Å³ per atom, and is listed with 12 atoms in its primitive cell. On its own mesh of k-points, that structure's gap is zero in r²SCAN.", "The relaxed crystal is itself among the listed phases, one from Alexandria.", "No lower state came from starting with parallel or opposed spins."]}, "run_times": {"relaxation_and_ground_state": ["The learned potential PET-MAD, first guess at the structure, which DFT may not use (9 atoms): 11 s on 4 vCPUs (Intel Xeon).", "Our DFT code, r²SCAN single point, 9 runs: from 10 s (9 atoms, 200 k-points, light settings) to 74 s (18 atoms, 100 k-points, spin-polarised, light settings) on 4 vCPUs (AMD EPYC), summing to 5.2 min.", "Our DFT code, r²SCAN single point, 3 runs (18 atoms, 144 k-points, spin-polarised, light settings): 26 to 39 s each on 16 vCPUs (AMD EPYC), summing to 1.7 min.", "Our DFT code, r²SCAN relaxation (9 atoms, 200 k-points, 4 steps): 21 s on 4 vCPUs (AMD EPYC).", "Our DFT code, r²SCAN single point with band energies (9 atoms, 288 k-points, bands at 108 k-points): 15 s on 16 vCPUs (AMD EPYC).", "Our DFT code, r²SCAN single point with density of states (9 atoms, 96 k-points, 768-point k-mesh for the density of states): 20 s on 4 vCPUs (AMD EPYC).", "Our DFT code, r²SCAN+SOC single point with density of states (9 atoms, 96 k-points, 768-point k-mesh for the density of states): 25 s on 16 vCPUs (AMD EPYC).", "Together these used 62 vCPU-minutes."]}}